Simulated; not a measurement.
{"title": "Addition across a double bond, on α-cristobalite SiO₂(101) with 4.9 single silanols per nm²: W(NtBu)₂(NMe₂)₂ binds at O–H, whose hydrogen goes to the ligand NtBu", "sort": "addition across a double bond", "process": "Steps of this sort occur in a precursor's half-cycle of atomic layer deposition. These molecules and this surface are one of many combinations that were calculated for comparison, and need not be a working process.", "equation": "O–H* + W(NtBu)₂(NMe₂)₂ → O–W(NtBu)(NHtBu)(NMe₂)₂*", "notation": "A star marks what is bound to the surface. NtBu is tert-butylimido and NMe₂ is dimethylamido.", "surface": "α-cristobalite SiO₂(101) with 4.9 single silanols per nm²", "molecules": ["W(NtBu)₂(NMe₂)₂, bis(tert-butylimido)bis(dimethylamido)tungsten (BTBMW)"], "series": [{"series": "on several surfaces: W(NtBu)₂(NMe₂)₂ binds at X–H, whose hydrogen goes to the ligand NtBu", "what_changes": "the surface", "here": "α-cristobalite SiO₂(101) with 4.9 single silanols per nm²"}, {"series": "on α-cristobalite SiO₂(101) with 4.9 single silanols per nm²: M(NtBu)₂(NMe₂)₂ binds at O–H, whose hydrogen goes to the ligand NtBu", "what_changes": "the central atom M", "here": "W"}], "method": {"slab": "The slab was cut from the bulk crystal, with two sheets of tetrahedra. Its lowest layers are held at the bulk's places, and their cut bonds are capped with H. Its top was annealed with the learned potential PET-MAD-S 1.6, and r²SCAN+rVV10 then chose among several forms. The cell has r²SCAN+rVV10's own lattice constants. For this record DFT relaxed all but the 40 held atoms of the slab's 112 (Si₃₂H₁₆O₆₄), in a periodic cell of 12.86 by 12.86 Å at 99° (1.63 nm²) that is 30 Å high. Any DFT that went into making the slab beforehand, as for its lattice constants, was done in our DFT code, another plane-wave PAW code.", "dft": "Plane-wave PAW DFT in VASP 6.6.1, with a cutoff of 500 eV, the Γ point alone, Gaussian smearing of 0.01 eV and a dipole correction. Each gas is one molecule in a box, at the same cutoff. The PAW datasets are VASP's C_GW_new, H_GW, N_GW_new, O_GW_new, Si and W_sv_GW, whose projectors are applied in real space on slabs. Structures were converged on r²SCAN+rVV10's own forces, to 0.03 eV/Å unless a doubt says otherwise, by our optimiser, in which a learned potential only chooses the next point. Each energy is then a single point from a fresh start, with its total moment held at a whole number. Where a closed shell on a slab had orbitals that polarise easily, or a narrow gap, a start with opposed moments was tried too, and a triplet if that won, if the gap was narrow or, in r²SCAN+rVV10, if one atom had filled and empty levels close together. A molecule with a small gap was tried at other total moments. Other methods began from r²SCAN+rVV10's moments, and on a slab kept an open shell's total. The lowest state is given, and that search can miss a lower one. The values in HSE06-D3(BJ), rev-vdW-DF2 and RPBE are such single points on r²SCAN+rVV10's structures, and not those methods' own minima or saddles. RPBE has no dispersion term, so can put a state that dispersion binds, as it does a large adsorbed molecule, far too high. Short launches in RPBE start each run, seed its spins, and print the charges of r²SCAN+rVV10's orbitals, which they then hold still. Their energies and forces, of which VASP can warn, aren't used.", "search": "Paths were searched with the potential PET-MAD (PET-MAD-S 1.6, learned from r²SCAN without spin), with D3(BJ) added. From 16 choices of reacting atoms it relaxed 216 poses with the bonds half made, tried to climb from 32 of them to saddles, and drove the bonds from 20 other starts, and found 43 paths, repeats included. The choices were of these sorts: at an OH bonded to one Si, with that group's own hydrogen; at an OH bonded to one Si, with the proton of a neighbour, an OH bonded to one Si; at an OH bonded to one Si, with that group's own hydrogen, from a start that also touches an OH bonded to one Si. A second learned potential made 182 further searches for saddles and relaxed 200 poses of the adsorbed gas. The path that is given began as the second potential's proposal. 7 of the lowest paths were then tried in DFT. The record gives one that runs downhill from the gas if there is one, and otherwise the lowest, preferring those without side reactions. Each saddle has a negative curvature in DFT, and was followed down on both sides. A lower path, or another reaction altogether, may exist. Any barrier between the gas and the path's start wasn't searched for in DFT.", "clusters": "A value “on a cluster” is the slab's in HSE06-D3(BJ), plus the named method's less HSE06-D3(BJ)'s on C12H34N4OSiW, which is cut from each structure around the reacting atoms, with H on its 3 cut bonds. A gas is its own cluster. Those runs are PySCF's, all-electron and scalar-relativistic (X2C), with density fitting and no counterpoise correction. The functionals are in x2c-TZVPPall with added diffuse functions, and the VV10 and rVV10 terms are evaluated on densities that were converged without them. Whatever the cluster leaves out, such as most of a molecule's binding by dispersion, stays the hybrid's. As a test of the cut, the change from r²SCAN+rVV10 to HSE06-D3(BJ) in the barrier differs by 0.04 eV between cluster and slab, or 13% of that value. In six other cases, ωB97M-V's values on a cluster lay a mean 0.07 eV (6%) from its values on the whole slab in our DFT code, mostly binding more, and 0.19 eV (25%) for one adsorption.", "zero_point_terms": "They are harmonic, from the vibrations of 9 atoms at and around the reacting bonds, with all the others held. Each is for r²SCAN+rVV10's own states, and needn't suit a method whose value is between others. None is given for a value whose free molecule isn't wholly among those atoms. DFT's are from central differences of 0.03 Å, which soften the turning of an X–H, so that a free H₂'s or HF's reads up to about 200i cm⁻¹. "}, "known_errors": ["This sort of step hasn't been checked against measurements. Where 17 of our saddles' energies from the gas were set against experiments, mostly for small molecules on silicon and metals, r²SCAN+rVV10 was off by 0.38 eV on average (70% of their mean size), and too low in 16. On the same structures the error was 0.30 eV (55%) in rev-vdW-DF2, 0.28 eV (51%) in RPBE. These checks, and any counts of repeated searches, are from calculations in our DFT code, another code. On our DFT code's structures for 81 cases, VASP's barriers and energies differed from that code's by a mean 0.016 eV in r²SCAN+rVV10 (1.4% of their mean size), by 0.009 eV or less in HSE06-D3(BJ) and RPBE (under 1%), and by 0.031 eV in rev-vdW-DF2 (3%). In the 38 quickest of 64 cases that were repeated whole, r²SCAN+rVV10's values differed by a median 0.013 eV (1%). But three of those searches ended with another path or site, and had values up to fourfold, or 1.5 eV, apart.", "In 97 random steps of this kind, searched with one potential, a second search with twice the tries found a path more than 0.1 eV lower, or one with no barrier, in 16, where barriers averaged 0.9 eV. Three slower ones hadn't ended, and neither search can find a mechanism that wasn't among its routes.", "In our DFT code, a finer k-mesh moved barriers and reaction energies by under 0.01 eV on average (under 1%), and by 0.17 eV at most.", "Energies are electronic ones, extrapolated to no smearing, with no zero-point, thermal or entropy terms and no spin–orbit coupling. They hold for this slab and coverage, and the slab's size wasn't varied for this case."], "reacting_bonds": {"site_and_mechanism": "at an OH bonded to one Si, with that group's own hydrogen", "bonds_to_form": ["H109–N132", "W113–O105"], "bonds_to_break": ["O105–H109"]}, "outcome": "Two saddles were found on the path.", "values": [{"quantity": "barrier", "definition": "The energy of saddle 2 less that of the adsorbed complex. It's the path's largest rise from a minimum to a later saddle. The path itself starts 0.19 eV above the latter, and no barrier between those two was calculated. In RPBE and ωB97M-V on a cluster, another of the path's saddles or minima gives a larger value, which is the one given.", "eV": {"r²SCAN+rVV10": 0.31, "HSE06-D3(BJ)": 0.37, "rev-vdW-DF2": 0.3, "RPBE": 0.34, "ωB97M-V on a cluster": 0.47}, "agreement": "The slab's 3 methods with dispersion span 0.07 eV, or 23% of r²SCAN+rVV10's value.", "zero_point_term_to_add_eV": {"r²SCAN+rVV10": 0.0}}, {"quantity": "saddle's energy from the gas", "definition": "The energy of saddle 2 less that of the reactants apart. It's negative where the saddle lies below the gas's level. In RPBE and ωB97M-V on a cluster, another of the path's saddles or minima gives a larger value, which is the one given.", "eV": {"r²SCAN+rVV10": -0.86, "HSE06-D3(BJ)": -0.83, "rev-vdW-DF2": -0.75, "RPBE": 0.78, "ωB97M-V on a cluster": -0.73}, "agreement": "The slab's 3 methods with dispersion agree on the sign, and span 0.11 eV, or 13% of r²SCAN+rVV10's value. RPBE, without dispersion, has the opposite sign to r²SCAN+rVV10."}, {"quantity": "reverse barrier", "definition": "The energy of saddle 2 less that of the path's end. It's the largest such rise on the way back from the path's end. In RPBE and ωB97M-V on a cluster, another of the path's saddles or minima gives a larger value, which is the one given.", "eV": {"r²SCAN+rVV10": 0.71, "HSE06-D3(BJ)": 0.66, "rev-vdW-DF2": 0.57, "RPBE": 0.08, "ωB97M-V on a cluster": 0.88}, "agreement": "The slab's 3 methods with dispersion span 0.14 eV, or 20% of r²SCAN+rVV10's value.", "zero_point_term_to_add_eV": {"r²SCAN+rVV10": -0.04}}, {"quantity": "largest rise", "definition": "Each method's own largest rise from one state to a later one, between the reactants and the products, among the states that it calculated. In r²SCAN+rVV10 it's from the adsorbed complex to saddle 2.", "eV": {"r²SCAN+rVV10": 0.31, "HSE06-D3(BJ)": 0.37, "rev-vdW-DF2": 0.3, "RPBE": 0.78, "ωB97M-V on a cluster": 0.47}, "agreement": "The slab's 3 methods with dispersion span 0.07 eV, or 23% of r²SCAN+rVV10's value.", "zero_point_term_to_add_eV": {"r²SCAN+rVV10": 0.0}}, {"quantity": "adsorption energy", "definition": "The energy of the adsorbed complex less that of the reactants apart. It's negative where the gas binds, before it reacts. Only places near the reacting sites were searched.", "eV": {"r²SCAN+rVV10": -1.17, "HSE06-D3(BJ)": -1.2, "rev-vdW-DF2": -1.05, "RPBE": 0.44, "ωB97M-V on a cluster": -1.2}, "agreement": "The slab's 3 methods with dispersion agree on the sign, and span 0.15 eV, or 13% of r²SCAN+rVV10's value. RPBE, without dispersion, has the opposite sign to r²SCAN+rVV10."}, {"quantity": "reaction energy", "definition": "The energy of the path's end less that of the reactants apart. It's negative where the step releases energy. The product is the minimum in which this path ends, and may not be the lowest.", "eV": {"r²SCAN+rVV10": -1.57, "HSE06-D3(BJ)": -1.49, "rev-vdW-DF2": -1.32, "RPBE": 0.71, "ωB97M-V on a cluster": -1.61}, "agreement": "The slab's 3 methods with dispersion agree on the sign, and span 0.25 eV, or 16% of r²SCAN+rVV10's value. RPBE, without dispersion, has the opposite sign to r²SCAN+rVV10."}, {"quantity": "reaction energy to the lowest product found", "definition": "The same equation's energy, to the lowest product of a separate search over sites and conformers, which a learned potential proposed and DFT relaxed. No path to that product was calculated. This case's series take this value. Its route or site, before it relaxed: at an OH bonded to one Si, with that group's own hydrogen. In it O105 is bonded to Si81 and W113; H109 is bonded to N118; W113 is bonded to N132, N152, N143, O105 and N118; N118 is bonded to H109, C115 and W113.", "eV": {"r²SCAN+rVV10": -1.77, "HSE06-D3(BJ)": -1.66, "rev-vdW-DF2": -1.55, "RPBE": 0.64}, "agreement": "The slab's 3 methods with dispersion agree on the sign, and span 0.22 eV, or 12% of r²SCAN+rVV10's value. RPBE, without dispersion, has the opposite sign to r²SCAN+rVV10."}], "notes": ["No rate is given, since the barrier or the vibrations that were calculated don't support one.", "HSE06-D3(BJ)'s exact exchange is on VASP's coarser grid (PRECFOCK = Fast). "], "states": {"about": "All of these are r²SCAN+rVV10's, unless a key names another method. An atom's number is its place in the cell, and a bonded neighbour is any atom within about 1.3 times the sum of the covalent radii, which at a saddle can be a mere contact. Energies count from the surface before the step, with any arriving gas far away. An imaginary wavenumber is from DFT's curvature along a direction that the optimiser's model gave, so its size is roughly a lower limit. Stiff vibrations are the harmonic ones above 1300 cm⁻¹, of the atoms around the reacting bonds alone. A slab's gap and edges are those of the whole thin slab at its k-points, surface states and underside included, so they aren't the material's own. Where a molecule has no bound empty level, its LUMO is a state of its box. The dipole is the whole cell's, and is positive where its positive end is on top. Bader's charges are from VASP's smooth valence density, in basins that critic2 found, and in tests lay up to 0.23 e from those of our DFT code (about 6% of Si's, and 10% of H's). ", "in_order": [{"state": "the surface before the step", "is": "a minimum", "lengths_Å": {"O105–H109": 0.96}, "stiff_vibrations_per_cm": [3772], "bonded_neighbours_Å": {"O105": "H109 0.96, Si81 1.63", "H109": "O105 0.96"}, "bader_charges_e": {"O105": -1.48, "H109": 0.69}, "gap_eV": {"r²SCAN+rVV10": 6.71, "HSE06-D3(BJ)": 7.76}, "band_edges_from_the_vacuum_eV": {"r²SCAN+rVV10": {"highest_filled": -8.31, "lowest_empty": -1.6}, "HSE06-D3(BJ)": {"highest_filled": -9.2, "lowest_empty": -1.44}}, "dipole_e_Å": -0.1}, {"state": "the arriving gas", "is": "a molecule of WC₁₂H₃₀N₄", "bonded_neighbours_Å": {"W113": "N118 1.77, N132 1.77, N143 1.96, N152 1.97", "N132": "C129 1.44, W113 1.77"}, "bader_charges_e": {"W113": 2.42, "N132": -1.23}, "homo_lumo_gap_eV": {"r²SCAN+rVV10": 4.01, "HSE06-D3(BJ)": 4.63}}, {"state": "the adsorbed complex", "is": "a minimum off the path, the lowest that was found with the gas whole, which may lie at another site", "energy_eV": -1.17, "lengths_Å": {"N143–H110": 1.73, "N118–H102": 1.82}, "stiff_vibrations_per_cm": [1308, 3757], "bonded_neighbours_Å": {"H102": "O98 0.99", "H110": "O106 1.00", "N118": "C115 1.45, W113 1.78", "N143": "C144 1.46, C142 1.46, W113 2.01"}, "bader_charges_e": {"H102": 0.67, "H110": 0.68, "N118": -1.22, "N143": -1.26, "sum over the atoms from the gas": 0.13}, "gap_eV": {"r²SCAN+rVV10": 3.9, "HSE06-D3(BJ)": 4.77}, "dipole_e_Å": 0.68}, {"state": "the path's start", "is": "a minimum", "energy_eV": -0.98, "lengths_Å": {"H109–N132": 1.73, "W113–O105": 3.71, "O105–H109": 1.01}}, {"state": "saddle 1", "is": "a saddle", "energy_eV": -0.88, "lengths_Å": {"H109–N132": 1.27, "W113–O105": 3.56, "O105–H109": 1.25}, "angles_deg": {"O105–H109–N132": 174, "H109–O105–W113": 27}, "imaginary_wavenumber_per_cm": 724, "stiff_vibrations_per_cm": [1495], "bonded_neighbours_Å": {"O105": "H109 1.25, Si81 1.59", "H109": "O105 1.25, N132 1.27", "W113": "N118 1.75, N132 1.84, N152 1.93, N143 1.94", "N132": "H109 1.27, C129 1.47, W113 1.84"}, "bader_charges_e": {"O105": -1.52, "H109": 0.59, "W113": 2.43, "N132": -1.27, "sum over the atoms from the gas": 0.23}, "gap_eV": {"r²SCAN+rVV10": 3.42, "HSE06-D3(BJ)": 4.29}, "dipole_e_Å": 0.73}, {"state": "intermediate 1", "is": "a minimum", "energy_eV": -0.93, "lengths_Å": {"H109–N132": 1.08, "W113–O105": 3.55, "O105–H109": 1.58}}, {"state": "saddle 2", "is": "a saddle", "energy_eV": -0.86, "lengths_Å": {"H109–N132": 1.04, "W113–O105": 3.01, "O105–H109": 1.7}, "angles_deg": {"O105–H109–N132": 147, "H109–O105–W113": 51}, "stiff_vibrations_per_cm": [1371, 3081], "bonded_neighbours_Å": {"O105": "Si81 1.58", "H109": "N132 1.04", "W113": "N118 1.74, N132 1.90, N152 1.93, N143 1.93", "N132": "H109 1.04, C129 1.47, W113 1.90"}, "bader_charges_e": {"O105": -1.55, "H109": 0.55, "W113": 2.46, "N132": -1.32, "sum over the atoms from the gas": 0.34}, "gap_eV": {"r²SCAN+rVV10": 3.15, "HSE06-D3(BJ)": 4.03}, "dipole_e_Å": 1.08}, {"state": "the path's end", "is": "a minimum", "energy_eV": -1.57, "lengths_Å": {"H109–N132": 1.02, "W113–O105": 2.08, "O105–H109": 2.24}, "stiff_vibrations_per_cm": [1315, 3473], "bonded_neighbours_Å": {"O105": "Si81 1.59, W113 2.08", "H109": "N132 1.02", "W113": "N118 1.76, N152 1.96, N143 1.96, N132 2.00, O105 2.08", "N132": "H109 1.02, C129 1.48, W113 2.00"}, "bader_charges_e": {"O105": -1.51, "H109": 0.43, "W113": 2.58, "N132": -1.28, "sum over the atoms from the gas": 0.36}, "gap_eV": {"r²SCAN+rVV10": 3.29, "HSE06-D3(BJ)": 4.18}, "dipole_e_Å": 0.78}]}, "structures": {"about": "Positions in Å of the reacting groups and the atoms that hold them, with the vacuum along +z. The slab is periodic in its plane, so two bonded atoms may be printed a cell apart. The minima and saddles are r²SCAN+rVV10's.", "the path's start": "Si81 5.03 12.23 12.77; O105 4.73 11.39 14.11; H109 4.77 11.70 15.08; W113 5.81 13.28 17.11; C114 7.26 12.26 20.60; C115 6.88 13.65 20.07; C116 8.14 14.49 19.87; C117 5.93 14.34 21.06; N118 6.20 13.51 18.81; H119 7.91 11.75 19.88; H120 6.37 11.65 20.77; H121 7.80 12.36 21.55; H122 7.88 15.48 19.48; H123 8.67 14.63 20.82; H124 8.81 14.00 19.16; H125 5.03 13.75 21.20; H126 5.64 15.33 20.68; H127 6.42 14.47 22.03; C128 4.28 10.62 18.85; C129 3.81 10.92 17.42; C130 3.82 9.62 16.61; C131 2.39 11.50 17.45; N132 4.69 11.90 16.79; H133 5.29 10.21 18.84; H134 4.29 11.54 19.44; H135 3.61 9.89 19.32; H136 3.40 9.77 15.61; H137 4.84 9.24 16.50; H138 3.22 8.85 17.10; H139 2.38 12.42 18.04; H140 1.70 10.79 17.91; H141 2.04 11.73 16.44; C142 4.15 15.03 15.34; N143 5.01 14.95 16.51; C144 5.16 16.25 17.15; H145 4.60 15.67 14.57; H146 3.99 14.04 14.91; H147 3.17 15.45 15.61; H148 5.60 16.97 16.45; H149 5.80 16.17 18.03; H150 4.18 16.64 17.47; C151 7.92 11.78 15.41; N152 7.40 12.98 16.04; C153 8.33 14.10 15.97; H154 7.17 10.99 15.43; H155 8.82 11.43 15.91; H156 8.18 11.98 14.36; H157 7.97 14.95 16.56; H158 8.46 14.44 14.94; H159 9.32 13.82 16.36", "saddle 1": "Si81 4.98 12.22 12.80; O105 4.60 11.45 14.15; H109 4.63 11.66 15.37; W113 5.76 13.18 17.03; C114 7.15 12.09 20.52; C115 6.75 13.48 20.01; C116 8.00 14.34 19.80; C117 5.80 14.16 21.01; N118 6.05 13.34 18.75; H119 7.80 11.60 19.79; H120 6.27 11.47 20.68; H121 7.69 12.19 21.47; H122 7.73 15.33 19.42; H123 8.54 14.47 20.74; H124 8.66 13.86 19.07; H125 4.90 13.55 21.15; H126 5.50 15.14 20.64; H127 6.29 14.28 21.97; C128 4.22 10.52 18.72; C129 3.74 10.81 17.30; C130 3.70 9.51 16.50; C131 2.35 11.44 17.35; N132 4.65 11.76 16.64; H133 5.23 10.08 18.70; H134 4.26 11.43 19.31; H135 3.54 9.81 19.20; H136 3.29 9.67 15.50; H137 4.71 9.08 16.40; H138 3.07 8.78 17.00; H139 2.37 12.37 17.93; H140 1.63 10.76 17.82; H141 1.98 11.67 16.34; C142 4.21 14.96 15.25; N143 4.98 14.87 16.48; C144 5.06 16.14 17.17; H145 4.70 15.63 14.54; H146 4.09 13.98 14.78; H147 3.20 15.36 15.46; H148 5.57 16.88 16.54; H149 5.60 16.04 18.11; H150 4.05 16.52 17.39; C151 7.89 11.74 15.36; N152 7.38 12.94 16.01; C153 8.29 14.07 15.92; H154 7.13 10.96 15.34; H155 8.78 11.37 15.87; H156 8.16 11.97 14.32; H157 7.92 14.92 16.51; H158 8.39 14.40 14.88; H159 9.29 13.81 16.29", "saddle 2": "Si81 4.98 12.23 12.83; O105 4.59 11.56 14.21; H109 4.06 11.03 15.73; W113 5.37 12.56 16.93; C114 6.94 11.44 20.28; C115 6.45 12.83 19.86; C116 7.66 13.75 19.62; C117 5.54 13.42 20.94; N118 5.70 12.71 18.64; H119 7.54 11.00 19.49; H120 6.09 10.78 20.48; H121 7.55 11.52 21.18; H122 7.34 14.73 19.27; H123 8.22 13.88 20.55; H124 8.32 13.32 18.87; H125 4.67 12.78 21.10; H126 5.18 14.41 20.64; H127 6.08 13.52 21.88; C128 3.76 9.95 18.90; C129 3.25 10.22 17.49; C130 3.13 8.91 16.70; C131 1.88 10.92 17.54; N132 4.18 11.08 16.76; H133 4.73 9.46 18.86; H134 3.86 10.89 19.46; H135 3.06 9.31 19.43; H136 2.75 9.11 15.69; H137 4.10 8.42 16.62; H138 2.44 8.23 17.20; H139 1.96 11.87 18.08; H140 1.15 10.29 18.06; H141 1.52 11.12 16.53; C142 3.97 14.62 15.30; N143 4.67 14.32 16.55; C144 4.75 15.50 17.39; H145 4.58 15.28 14.67; H146 3.77 13.70 14.74; H147 3.02 15.12 15.51; H148 5.32 16.29 16.88; H149 5.23 15.26 18.34; H150 3.75 15.90 17.59; C151 7.57 11.21 15.36; N152 7.06 12.40 16.02; C153 8.01 13.51 15.97; H154 6.80 10.43 15.32; H155 8.45 10.82 15.89; H156 7.86 11.46 14.33; H157 7.61 14.39 16.47; H158 8.22 13.77 14.93; H159 8.96 13.23 16.44", "the path's end": "Si81 5.02 12.29 12.84; O105 4.79 11.65 14.28; H109 3.44 9.95 14.82; W113 4.66 11.57 16.36; C114 5.65 10.51 20.05; C115 4.49 11.39 19.54; C116 4.68 12.83 20.04; C117 3.17 10.86 20.10; N118 4.50 11.40 18.10; H119 6.61 10.89 19.70; H120 5.54 9.48 19.69; H121 5.65 10.50 21.14; H122 3.84 13.46 19.73; H123 4.72 12.83 21.14; H124 5.60 13.28 19.67; H125 2.98 9.83 19.80; H126 2.33 11.48 19.78; H127 3.21 10.89 21.20; C128 3.59 8.20 17.56; C129 2.78 8.97 16.52; C130 2.20 7.99 15.50; C131 1.62 9.75 17.14; N132 3.68 9.91 15.80; H133 4.34 7.58 17.06; H134 4.10 8.88 18.23; H135 2.93 7.55 18.15; H136 1.61 8.52 14.76; H137 2.99 7.42 15.00; H138 1.54 7.28 16.00; H139 1.99 10.51 17.82; H140 0.95 9.08 17.70; H141 1.04 10.24 16.35; C142 4.22 14.40 15.42; N143 3.72 13.28 16.22; C144 2.70 13.74 17.14; H145 4.51 15.23 16.08; H146 5.10 14.12 14.84; H147 3.45 14.78 14.74; H148 3.09 14.51 17.82; H149 2.31 12.91 17.73; H150 1.87 14.19 16.59; C151 7.49 11.40 15.21; N152 6.61 11.77 16.31; C153 7.42 12.24 17.43; H154 6.96 10.87 14.44; H155 8.29 10.76 15.59; H156 7.95 12.30 14.77; H157 6.80 12.61 18.24; H158 8.06 13.06 17.09; H159 8.07 11.44 17.80"}, "run_times": ["search for the step's paths with the learned potential PET-MAD and D3(BJ) (159 atoms): 4,460 s on 16 vCPUs (AMD EPYC).", "first guesses at the step's saddles with the learned potential PET-MAD and D3(BJ) (159 atoms): 632 s on 16 vCPUs (AMD EPYC).", "searches for saddles and their ends with a learned potential, and not DFT, 3 runs (159 atoms): 47 to 187 s each on one shared H100.", "relaxations with a learned potential, and not DFT, 2 runs (159 atoms): 43 to 57 s each on one shared H100.", "checks of the proposed structures with the learned potential PET-MAD and D3(BJ), 2 runs (159 atoms): 53 to 357 s each on 8 vCPUs (AMD EPYC).", "search for the lowest product with the learned potential PET-MAD and D3(BJ) (159 atoms): 1,406 s on 16 vCPUs (AMD EPYC).", "single points of a molecule or a capped cluster in HSE06-D3(BJ), ωB97M-V, r²SCAN+rVV10, in a triple-zeta basis, in PySCF (6 atoms): 18 s on 8 vCPUs (AMD EPYC).", "single points of a molecule or a capped cluster in HSE06-D3(BJ), ωB97M-V, r²SCAN+rVV10, in a triple-zeta basis, in PySCF (47 atoms): 995 s on 16 vCPUs (AMD EPYC).", "single points of a molecule or a capped cluster in HSE06-D3(BJ), ωB97M-V, r²SCAN+rVV10, in a triple-zeta basis, in PySCF, 4 runs (53 atoms): 652 to 810 s each on 32 vCPUs (AMD EPYC, Intel Xeon)."]}